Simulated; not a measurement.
{"property": "migration barrier, by several methods", "host": "BN", "host_structure": "zinc-blende", "defect": "interstitial Au", "charge": 1, "unpaired_electrons": 0, "definition": "The highest point of the lowest path that was found on which the guest can travel without end in at least one direction, counted from the defect's lowest form (a form is a relaxed local minimum), at a fixed charge and spin. As for diffusion in equilibrium, the path needn't pass through that form, though a guest that starts there has to get out of it first. The guest may take a host atom's site while that atom stays beside it (within 3.3 Å for the lowest form, unless the path has a lower one, and about 4.7 Å on the way, or 0.3 Å more in the larger cell). It leaves out the energy to form the defect, and any trapping at others. That path is r²SCAN's, for travel in all three dimensions. A rough first look in r²SCAN tried the charges +3, +1 and −1. This one was taken as the lowest of those over part of the gap. It needn't be the stable one at a given Fermi level.", "in_every_method": "The structures are r²SCAN's, in fixed supercells on the host's r²SCAN lattice, and the other methods' values are at those. A method shares the doubts of those that it builds on. There is no zero-point, thermal or spin–orbit term, and the two functionals have no added dispersion term. The values are for supercells with no spin polarisation, and a state with opposite moments on two parts of the defect can be lower. A charged cell has a uniform background, and no correction, which would nearly cancel in a barrier.", "check_against_measurements": "Only the two functionals were set against measurements of anything like this defect. The search can miss a lower form or path, which no later method would mend, and a measured barrier can include trapping or be along a harder direction.", "methods": [{"method": "r²SCAN", "program": "dft", "how": "Plane-wave PAW DFT, on the host's r²SCAN lattice, with the supercell fixed and all atoms free. Forms were relaxed from many starts and joined by climbing-image elastic bands, in r²SCAN at 420 eV, in 128 sites with one mean-value k-point. The search then went on from its low forms and hops in 432 sites with the Γ point. In all it took 158 relaxations and 125 bands in r²SCAN. r²SCAN's barrier is from single points on the deciding structures, at 520 eV with one mean-value k-point. Those runs were made earlier, and aren't among the times below.", "known_error": "It missed 10 loosely measured barriers of interstitials, most in nitrides, by 0.43 eV on average (at worst 1.15 too low).", "barrier_eV": 3.71}, {"method": "HSE06", "program": "dft", "how": "r²SCAN's value, plus the change from r²SCAN to HSE06 in self-consistent single points, in 128 sites at 520 eV with one mean-value k-point.", "known_error": "With its own structures it did about as well as r²SCAN on those.", "barrier_eV": 3.62}, {"method": "RPA+ on r²SCAN's orbitals", "program": "dft", "how": "r²SCAN's value, plus the change from r²SCAN to exact exchange with random-phase correlation and a local short-range correction, evaluated once on r²SCAN's orbitals. That is for the whole cell of 128 sites at 500 eV, without the cores' correlation, at the one k-point (½, ½, 0).", "known_error": "It wasn't checked on this sort of defect, and was no nearer than r²SCAN to other guests' measured barriers. Another k-point moved its change by up to 0.24 eV in a test with a small gap, and by 0.03 or less in four others.", "doubts": ["Some of these results are doubtful; see the notes after them."], "barrier_eV": 3.54, "each_run_with_its_scf": ["13.5 minutes on 32 vCPUs, with 22 GiB", "15.2 minutes on 32 vCPUs, with 22 GiB"], "notes_on_the_results": {"doubts": ["r²SCAN's own value at that k-point differs by 0.58 eV from that with the cell's usual sampling, so the defect's levels disperse or its state differs."]}}, {"method": "RPA+ on HSE06's orbitals", "program": "dft", "how": "HSE06's value, plus the change from HSE06 to exact exchange with random-phase correlation and a local short-range correction, evaluated once on HSE06's orbitals. That is for the whole cell of 128 sites at 500 eV, without the cores' correlation, at the one k-point (½, ½, 0).", "known_error": "It wasn't checked on this sort of defect, and was no nearer than r²SCAN to other guests' measured barriers. Other k-points moved its change by up to 0.05 eV in five hops in Si and Ge.", "doubts": ["Some of these results are doubtful; see the notes after them."], "barrier_eV": 3.54, "each_run_with_its_scf": ["16.0 minutes on 32 vCPUs, with 28 GiB", "19.1 minutes on 32 vCPUs, with 28 GiB"], "notes_on_the_results": {"doubts": ["HSE06's own value at that k-point differs by 0.58 eV from that with the cell's usual sampling, so the defect's levels disperse or its state differs."]}}, {"method": "CCSD(T) embedded in RPA+", "program": "dft", "how": "The value in RPA+ on HSE06's orbitals, plus the change when coupled cluster with singles, doubles and perturbative triples replaces it for 50 electrons on and around 1 Au, 4 N and 7 B, in the same cell and at the same k-point. It keeps about 8 to 11 virtual natural orbitals for each occupied one, with an MP2 correction for more. The rest of the crystal stays in RPA+.", "known_error": "It wasn't checked on this sort of defect, and was no nearer than r²SCAN to other guests' measured barriers. A larger region or more virtual orbitals moved it by up to 0.03 eV in five simple closed-shell hops.", "barrier_eV": 3.39, "each_run_with_its_scf_and_rpa": ["34.0 minutes on 32 vCPUs, with 28 GiB", "38.9 minutes on 32 vCPUs, with 28 GiB"]}], "warnings_in_those_runs": {"correlation_precision": "With these settings, the correlated method runs partly below double precision."}, "structures": {"about": "r²SCAN's places in the smaller cell, in Å, of the atoms near the change, at the minimum and then at the saddle, where like atoms are paired by nearness. The saddle needn't lie beside the minimum, so the arrows needn't show a single hop, and an atom's periodic image may be nearer to the guest than the place that is shown. A star marks CCSD(T)'s region.", "unit_cell_ang": [[3.61, 0.0, 0.0], [0.0, 3.61, 0.0], [0.0, 0.0, 3.61]], "supercell_ang": [[0.0, 7.219, 7.219], [7.219, 0.0, 7.219], [7.219, 7.219, 0.0]], "atoms": ["Au* 0.00 0.00 0.00 → 1.31 0.64 -0.40", "N* -1.44 -1.44 -0.63 → -0.29 -0.24 -0.20", "N* -1.79 -1.75 0.60 → -1.74 -1.72 -0.05", "B* -1.01 -0.99 1.41 → -0.88 -0.84 0.92", "B* -0.66 -2.53 -1.17 → -0.81 -2.60 -0.97", "B* -2.54 -0.65 -1.17 → -2.58 -0.76 -0.98", "B* 1.26 -0.90 -1.20 → 0.72 -1.15 -0.83", "B* -0.90 1.27 -1.19 → -0.88 1.00 -1.02", "B* 1.20 1.21 0.93 → 1.19 1.27 1.31", "N* 2.00 2.01 -0.07 → 2.11 2.32 -0.08", "N* 2.00 0.18 -1.91 → 2.20 0.32 -2.14", "B* 2.89 1.09 -0.97 → 3.14 1.07 -1.20", "N 0.26 -1.67 -2.04 → 0.11 -1.72 -1.97", "N -1.67 0.27 -2.04 → -1.70 0.16 -1.95", "N 0.17 2.01 -1.91 → 0.17 2.01 -1.93", "N -1.63 -3.45 -1.93 → -1.65 -3.44 -1.90", "N -3.46 -1.62 -1.93 → -3.45 -1.63 -1.90", "B -2.68 -2.67 1.03 → -2.57 -2.55 0.85", "B 2.89 -0.72 0.83 → 2.87 -0.72 0.83", "N -1.67 0.24 1.87 → -1.65 0.17 1.76", "N 2.01 0.18 1.76 → 2.02 0.19 1.89", "B 1.08 2.90 -0.97 → 1.09 3.01 -0.99", "N 0.22 -1.66 1.86 → 0.15 -1.65 1.76", "N 2.00 -1.66 -0.09 → 1.93 -1.73 -0.05", "B -0.71 -0.70 -2.88 → -0.76 -0.73 -2.82", "B 1.08 1.09 -2.81 → 1.13 1.13 -2.88", "N -1.66 2.01 -0.09 → -1.63 1.95 -0.08", "N 3.78 0.18 -0.08 → 3.82 0.18 -0.10", "N 0.14 -3.39 -0.09 → 0.14 -3.45 -0.07", "N -3.40 0.15 -0.09 → -3.44 0.17 -0.08", "B -2.54 -2.53 -2.81 → -2.55 -2.52 -2.80", "N 0.17 2.01 1.76 → 0.14 2.05 1.84", "B -2.56 1.07 0.82 → -2.54 1.07 0.83", "B 1.06 -2.54 0.82 → 1.05 -2.58 0.87", "N -3.44 -3.43 -0.06 → -3.42 -3.40 -0.07", "B 1.10 -0.72 2.69 → 1.06 -0.74 2.69", "B -0.73 1.12 2.70 → -0.75 1.07 2.67", "B -2.52 -4.32 -0.97 → -2.52 -4.31 -0.98", "N -1.63 -1.62 -3.71 → -1.65 -1.63 -3.71", "B -4.33 -2.51 -0.97 → -4.34 -2.52 -0.98", "B -0.73 2.90 0.83 → -0.73 2.89 0.82", "B 2.88 2.89 0.83 → 2.95 2.98 0.87", "B 2.89 -0.73 -2.80 → 2.92 -0.73 -2.84", "N -1.67 -3.53 1.84 → -1.64 -3.44 1.75", "N -3.54 -1.66 1.85 → -3.45 -1.63 1.74"]}, "run_times": ["r²SCAN single point, in the DFT code, 2 runs (129 atoms): 9 to 12 s each on 16 vCPUs (AMD EPYC).", "HSE06 single point, in the DFT code, 2 runs (129 atoms): 30 to 38 s each on 16 vCPUs (AMD EPYC).", "RPA+ single point on r²SCAN's orbitals, in the DFT code, 2 runs (129 atoms): 811 to 912 s each on 32 vCPUs (AMD EPYC).", "RPA+ single point on HSE06's orbitals, in the DFT code, 2 runs (129 atoms): 963 to 1,149 s each on 32 vCPUs (AMD EPYC).", "CCSD(T) within RPA+ single point on HSE06's orbitals, in the DFT code, 2 runs (129 atoms): 2,042 to 2,338 s each on 32 vCPUs (AMD EPYC)."]}